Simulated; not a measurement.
{"formula": "CaSc3Cu8", "space_group": "P3m1", "property": "optical response and colour of a metal", "method": {"name": "r²SCAN", "program": "dft", "known_error": "In our tests on 21 metals, its reflectance near 633 nm missed the measured one by 4 percentage points in the median, but by 19 to 28 in copper, TiN and AuAl₂, and in an earlier test by 38 in VN."}, "notes": ["The spectrum is that of independent particles, without local fields or spin–orbit coupling. The free electrons' damping isn't calculated, but taken as 0.1 eV. The transitions between bands are smeared by 0.1 eV, and their lifetimes, which would smooth peaks and dips, are left out.", "A reflectance is a flat surface's at normal incidence, and the colour is that of its mirror reflection in daylight. They and ε are means over polarisations. The film is free-standing and has that mean ε, and the sunlight is AM1.5G. The sphere is far smaller than the wavelength, and a value for a range is a mean over photon energy.", "r²SCAN puts the filled d bands of Cu too high, so any transitions from them begin too low, in a true metal by some tenths of an eV.", "The lowest plasmon is taken as the first energy at which ε₁ rises through zero with an ε₂ under 2, or under 5 if that zero is sharp. The strongest peak of energy loss can lie far higher. Over 8 eV ε₁ often grazes zero, so the plasmon can be many eV wide, and another zero could have counted. Its energy hasn't been tested against measurement."], "structure": {"cell": {"a": 5.064, "c": 8.243}, "sites": [["Ca", "1a", 0, 0, 0], ["Sc", "1a", 0, 0, 0.3907], ["Sc", "1b", "1/3", "2/3", 0.4949], ["Sc", "1b", "1/3", "2/3", 0.8713], ["Cu", "1c", "2/3", "1/3", 0.4359], ["Cu", "1c", "2/3", "1/3", 0.9384], ["Cu", "3d", 0.4988, 0.5012, 0.1937], ["Cu", "3d", 0.8328, 0.1672, 0.683]], "relaxed_in": "r²SCAN", "starting_structure": "a calculated one from the Alexandria database"}, "values": {"unscreened_plasma_energy_of_free_electrons_eV": 3.73, "least_unscreened_plasma_energy_over_polarisations_eV": 3.38, "polarisation_of_plasmon_and_onset": "across c", "lowest_plasmon_eV": 12.07, "interband_onset_eV": null, "reflectance_percent": {"450 nm": 49, "550 nm": 53, "633 nm": 61, "650 nm": 62}, "permittivity_at_633_nm": {"ε1": -7.4, "ε2": 12}, "interband_ε2": {"0.5 eV": 108, "0.75 eV": 56, "1 eV": 33, "1.25 eV": 28, "1.5 eV": 20, "2 eV": 12, "3 eV": 10, "5 eV": 6.5}, "plasmonic_quality_−ε1/ε2_at_633_nm": 0.6, "colour_CIELAB": {"L*": 79, "a*": 3, "b*": 4, "C*": 5}, "sunlight_absorbed_by_an_opaque_piece_percent": 35, "daylight_through_a_10_nm_film_percent": 34, "width_of_hyperbolic_range_eV": 0.0, "absorption_of_a_small_sphere_in_water_um2_per_um3": {"400 to 700 nm": 23, "700 to 1350 nm": 5.0}, "mean_interband_ε2_from_800_to_2500_nm": 43}, "ground_state": {"method": "r²SCAN", "program": "dft", "energy_above_hull_meV_per_atom": 44, "magnetic_order": "none"}, "notes_on_the_results": {"notes": ["The free electrons' plasma energy is 3.73 eV (3.9 across c and 3.4 along c). The plasmon is given for light polarised across c, where the crystal conducts best. With the transitions between bands, the lowest plasmon lies at 12.07 eV, where that polarisation's ε₁ rises through zero and ε₂, with the free electrons' part, is 1.2.", "Up to 8 eV, the mean ε₂ of the transitions between bands has a local peak of 4.7 at 6.5 eV. For light polarised across c, the ε₂ of the transitions between bands is already over 1 at 0.3 eV, the lowest energy that is looked at, so no onset is given. A clear window, in which it stays under 1 just above the plasmon, is looked for only where the plasmon lies under 5 eV.", "At 633 nm, depending on the polarisation, it reflects 64% across c and 56% along c, a contrast of 8 points.", "The absorption of a small sphere of it in water has no strong, clear peak between 0.5 and 5 eV, but rises to 80 μm² per μm³ by 5 eV. The sphere's plasmon needs ε₁ near −3.5 and a small ε₂.", "From 6.11 eV to 6.41 eV, ε₁ is negative for one polarisation and positive for another. But to count as hyperbolic it has to be larger in size than ε₂ in both, and no such range is 0.05 eV wide. Within that stretch it comes nearest at 6.32 eV, where ε is −0.72 + 4.1i across c and 0.43 + 4.8i along c."]}, "run_times": {"this_property": ["r²SCAN single point with independent-particle optics (12 atoms, 450 k-points, 176 bands, k·p interpolation between the k-points): 2.0 min on 4 vCPUs (AMD EPYC)."]}}